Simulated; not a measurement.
{"formula": "C14H18O7", "space_group": "P2_1", "property": "electric field gradients and quadrupole couplings", "method": {"name": "r²SCAN+rVV10", "program": "dft", "known_error": "In our tests on 74 crystals, 83 quadrupole couplings of various elements lay typically 10% from the measured ones, and within 25% four times in five, though small ones can be far off."}, "notes": ["The gradients are for atoms at rest. Vzz is the tensor's principal value of largest size. A coupling is the size of eQVzz/h, for the isotope's tabulated quadrupole moment Q (Stone, IAEA, INDC(NDS)-0833, 2021). A site's number counts its element's sites in the structure's order.", "Our tests had no ²H. Where water or a CH₃, NH₃ or NH₄ group turns, a measured coupling is an average, and can be far smaller.", "The remaining notes are on the crystal's structure and ground state.", "In a crystal of molecules, the gap in r²SCAN+rVV10 was typically 35 to 45% narrower than by G₀W₀ in our tests."], "caution": "Some of these results are doubtful; see the notes after them.", "structure": {"cell": {"a": 8.919, "b": 6.127, "c": 12.698, "beta": 102.3}, "sites": [["C", "2a", 0.0295, 0, 0.152], ["C", "2a", 0.1041, 0.2159, 0.7831], ["C", "2a", 0.0995, 0.2191, 0.1934], ["C", "2a", 0.183, 0.698, 0.5845], ["C", "2a", 0.1906, 0.8433, 0.5017], ["C", "2a", 0.2685, 0.7369, 0.688], ["C", "2a", 0.2735, 0.8693, 0.1279], ["C", "2a", 0.2713, 0.1996, 0.2445], ["C", "2a", 0.2838, 0.0287, 0.5219], ["C", "2a", 0.2853, 0.1894, 0.4331], ["C", "2a", 0.3469, 0.7765, 0.0406], ["C", "2a", 0.3527, 0.0864, 0.1653], ["C", "2a", 0.3629, 0.9193, 0.7082], ["C", "2a", 0.3711, 0.0645, 0.6252], ["H", "2a", -0.0084, 0.3565, 0.0553], ["H", "2a", 0.0349, 0.2815, 0.2514], ["H", "2a", 0.0832, 0.5277, 0.9003], ["H", "2a", 0.095, 0.1112, 0.851], ["H", "2a", 0.0955, 0.1171, 0.7109], ["H", "2a", 0.1094, 0.5554, 0.5688], ["H", "2a", 0.1255, 0.8154, 0.4204], ["H", "2a", 0.2153, 0.2989, 0.8001], ["H", "2a", 0.1771, 0.282, 0.4164], ["H", "2a", 0.2607, 0.6279, 0.7538], ["H", "2a", 0.252, 0.2942, 0.058], ["H", "2a", 0.2894, 0.7565, 0.1965], ["H", "2a", 0.3191, 0.3649, 0.2598], ["H", "2a", 0.3798, 0.3067, 0.456], ["H", "2a", 0.4278, 0.9501, 0.7892], ["H", "2a", 0.4443, 0.2079, 0.6407], ["H", "2a", 0.4714, 0.0542, 0.205], ["H", "2a", 0.4537, 0.2138, 0.9847], ["O", "2a", 0.0184, 0.8702, 0.2395], ["O", "2a", 0.0911, 0.3671, 0.1057], ["O", "2a", 0.1155, 0.899, 0.0823], ["O", "2a", 0.2788, 0.746, 0.9483], ["O", "2a", 0.3014, 0.0728, 0.339], ["O", "2a", 0.3538, 0.2252, 0.0754], ["O", "2a", 0.4952, 0.7438, 0.077]], "relaxed_in": "r²SCAN+rVV10", "starting_structure": "a measured one from the Crystallography Open Database"}, "values": {"sites": {"C1": {"Vzz_1e21_V_per_m2": -3.86, "asymmetry": 0.83}, "C2": {"Vzz_1e21_V_per_m2": 4.36, "asymmetry": 0.07}, "C3": {"Vzz_1e21_V_per_m2": 3.73, "asymmetry": 0.16}, "C4": {"Vzz_1e21_V_per_m2": 3.06, "asymmetry": 0.17}, "C5": {"Vzz_1e21_V_per_m2": 3.07, "asymmetry": 0.08}, "C6": {"Vzz_1e21_V_per_m2": 3.01, "asymmetry": 0.12}, "C7": {"Vzz_1e21_V_per_m2": 3.49, "asymmetry": 0.25}, "C8": {"Vzz_1e21_V_per_m2": 3.07, "asymmetry": 0.14}, "C9": {"Vzz_1e21_V_per_m2": 2.73, "asymmetry": 0.42}, "C10": {"Vzz_1e21_V_per_m2": 3.87, "asymmetry": 0.15}, "C11": {"Vzz_1e21_V_per_m2": 3.73, "asymmetry": 0.79}, "C12": {"Vzz_1e21_V_per_m2": 3.76, "asymmetry": 0.34}, "C13": {"Vzz_1e21_V_per_m2": 3.12, "asymmetry": 0.04}, "C14": {"Vzz_1e21_V_per_m2": 2.77, "asymmetry": 0.22}, "H1": {"Vzz_1e21_V_per_m2": 3.47, "asymmetry": 0.14, "isotope": "2H", "quadrupole_coupling_size_MHz": 0.24, "highest_NQR_line_MHz": 0.188}, "H2": {"Vzz_1e21_V_per_m2": 2.61, "asymmetry": 0.04, "isotope": "2H", "quadrupole_coupling_size_MHz": 0.18, "highest_NQR_line_MHz": 0.137}, "H3": {"Vzz_1e21_V_per_m2": 2.47, "asymmetry": 0.04, "isotope": "2H", "quadrupole_coupling_size_MHz": 0.171, "highest_NQR_line_MHz": 0.13}, "H4": {"Vzz_1e21_V_per_m2": 2.72, "asymmetry": 0.07, "isotope": "2H", "quadrupole_coupling_size_MHz": 0.188, "highest_NQR_line_MHz": 0.144}, "H5": {"Vzz_1e21_V_per_m2": 2.78, "asymmetry": 0.08, "isotope": "2H", "quadrupole_coupling_size_MHz": 0.192, "highest_NQR_line_MHz": 0.148}, "H6": {"Vzz_1e21_V_per_m2": 2.86, "asymmetry": 0.06, "isotope": "2H", "quadrupole_coupling_size_MHz": 0.198, "highest_NQR_line_MHz": 0.151}, "H7": {"Vzz_1e21_V_per_m2": 2.8, "asymmetry": 0.05, "isotope": "2H", "quadrupole_coupling_size_MHz": 0.194, "highest_NQR_line_MHz": 0.148}, "H8": {"Vzz_1e21_V_per_m2": 2.68, "asymmetry": 0.09, "isotope": "2H", "quadrupole_coupling_size_MHz": 0.185, "highest_NQR_line_MHz": 0.143}, "H9": {"Vzz_1e21_V_per_m2": 2.6, "asymmetry": 0.08, "isotope": "2H", "quadrupole_coupling_size_MHz": 0.18, "highest_NQR_line_MHz": 0.138}, "H10": {"Vzz_1e21_V_per_m2": 2.9, "asymmetry": 0.05, "isotope": "2H", "quadrupole_coupling_size_MHz": 0.201, "highest_NQR_line_MHz": 0.153}, "H11": {"Vzz_1e21_V_per_m2": 3.25, "asymmetry": 0.19, "isotope": "2H", "quadrupole_coupling_size_MHz": 0.225, "highest_NQR_line_MHz": 0.179}, "H12": {"Vzz_1e21_V_per_m2": 2.61, "asymmetry": 0.06, "isotope": "2H", "quadrupole_coupling_size_MHz": 0.18, "highest_NQR_line_MHz": 0.138}, "H13": {"Vzz_1e21_V_per_m2": 2.56, "asymmetry": 0.06, "isotope": "2H", "quadrupole_coupling_size_MHz": 0.177, "highest_NQR_line_MHz": 0.135}, "H14": {"Vzz_1e21_V_per_m2": 2.59, "asymmetry": 0.07, "isotope": "2H", "quadrupole_coupling_size_MHz": 0.179, "highest_NQR_line_MHz": 0.137}, "H15": {"Vzz_1e21_V_per_m2": 2.82, "asymmetry": 0.05, "isotope": "2H", "quadrupole_coupling_size_MHz": 0.195, "highest_NQR_line_MHz": 0.149}, "H16": {"Vzz_1e21_V_per_m2": 2.82, "asymmetry": 0.07, "isotope": "2H", "quadrupole_coupling_size_MHz": 0.195, "highest_NQR_line_MHz": 0.15}, "H17": {"Vzz_1e21_V_per_m2": 2.67, "asymmetry": 0.06, "isotope": "2H", "quadrupole_coupling_size_MHz": 0.184, "highest_NQR_line_MHz": 0.141}, "H18": {"Vzz_1e21_V_per_m2": 2.58, "asymmetry": 0.12, "isotope": "2H", "quadrupole_coupling_size_MHz": 0.178, "highest_NQR_line_MHz": 0.139}, "O1": {"Vzz_1e21_V_per_m2": 17.9, "asymmetry": 0.91, "Vzz_axis": "at 34° to its shortest bond (to C)", "isotope": "17O", "quadrupole_coupling_size_MHz": 11.1, "highest_NQR_line_MHz": 2.98}, "O2": {"Vzz_1e21_V_per_m2": -16.0, "asymmetry": 0.99, "isotope": "17O", "quadrupole_coupling_size_MHz": 9.92, "highest_NQR_line_MHz": 2.63}, "O3": {"Vzz_1e21_V_per_m2": -17.6, "asymmetry": 0.98, "isotope": "17O", "quadrupole_coupling_size_MHz": 10.9, "highest_NQR_line_MHz": 2.89}, "O4": {"Vzz_1e21_V_per_m2": -14.6, "asymmetry": 0.01, "Vzz_axis": "at 90° to its shortest bond (to C)", "isotope": "17O", "quadrupole_coupling_size_MHz": 9.04, "highest_NQR_line_MHz": 2.71}, "O5": {"Vzz_1e21_V_per_m2": -19.5, "asymmetry": 0.91, "Vzz_axis": "at 89° to its shortest bond (to C)", "isotope": "17O", "quadrupole_coupling_size_MHz": 12.1, "highest_NQR_line_MHz": 3.24}, "O6": {"Vzz_1e21_V_per_m2": -16.5, "asymmetry": 0.86, "Vzz_axis": "at 89° to the line to its nearest atom, an H", "isotope": "17O", "quadrupole_coupling_size_MHz": 10.2, "highest_NQR_line_MHz": 2.76}, "O7": {"Vzz_1e21_V_per_m2": 12.7, "asymmetry": 0.31, "Vzz_axis": "at 44° to the line to its nearest atom, an H", "isotope": "17O", "quadrupole_coupling_size_MHz": 7.83, "highest_NQR_line_MHz": 2.31}}}, "ground_state": {"method": "r²SCAN+rVV10", "program": "dft", "energy_above_hull_meV_per_atom": 223, "magnetic_order": "none"}, "notes_on_the_results": {"notes": ["By Löwdin's projections, O1's p orbital along the axis of Vzz holds 1.25 electrons, and the two across it 1.75 each on average; O3's p orbital along the axis of Vzz holds 1.88 electrons, and the two across it 1.43 each on average; O5's p orbital along the axis of Vzz holds 1.89 electrons, and the two across it 1.43 each on average. These counts move charge from anions to cations, so they compare only between sites with like neighbours, and to about 0.03 electron. In our tests such counts followed large changes of a gradient, but not always those of about 10%.", "Where the asymmetry is near 1, Vzz's sign and axis say little.", "The remaining notes are on the crystal's structure and ground state.", "Its volume ends 6% smaller than in the measured structure from which it began. The calculation leaves out thermal and zero-point expansion."]}, "run_times": {"this_property": ["r²SCAN+rVV10 single point with electric field gradients (78 atoms, 60 k-points): 29 s on 16 vCPUs (AMD EPYC).", "r²SCAN+rVV10 single point (78 atoms, 60 k-points): 92 s on 16 vCPUs (Intel Xeon).", "Together these used 32 vCPU-minutes."]}}